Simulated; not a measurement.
{"formula": "MnH2S2", "space_group": "C2/m", "property": "magnetic ordering temperature, exchange couplings and magnons", "method": {"name": "r²SCAN+rVV10 fit to collinear orders' energies, with a classical Monte Carlo", "program": "The DFT code and UppASD 6.0.2", "known_error": "On insulators in our tests, it came within a quarter of the measured ordering temperature for 8 of 17, and was mostly too high."}, "notes": ["These values belong to the calculated collinear order, which may well not be the real one, and another order would have others.", "The couplings are from the energies of collinear orders, with the relaxed crystal held. 20 runs were made, in cells of up to 20 atoms. The k-meshes have 56 to 135 points. The order's distortion, which is averaged out of the structure, is left out of these runs too. It lowers the calculated order, so the model can understate that order's stability and its ordering temperature.", "The model leaves out anisotropy, which can hold a collinear order against a small gain.", "The Curie–Weiss temperature is much rougher than an ordering temperature, and can have the wrong sign where couplings compete.", "A coupling's neighbours are the number of such pairs that an atom of its first site has, on average.", "With the same couplings, quantum spins S would have mean-field and Curie–Weiss temperatures (S + 1)/S times as large as these classical ones.", "For Cr, Mn, Fe and Ni, r²SCAN's couplings are about 1.2 to 2.2 times too strong (judging by Alaei et al., arXiv:2504.15764). Classical spins order too low, which partly hides that in the temperature.", "The remaining notes are on the crystal's structure and ground state.", "A non-collinear magnetic order, of which none was calculated, may be lower.", "Without a U, the gap in r²SCAN+rVV10 of a compound with moments on an open d shell can be several times too narrow.", "r²SCAN+rVV10 can choose the wrong magnetic order, or give one to a crystal that really has none."], "caution": "Some of these results are doubtful; see the notes after them.", "values": {"neel_temperature_K": null, "mean_field_temperature_K": null, "curie_weiss_temperature_K": 71, "model_keeps_the_order": false, "magnon_bandwidth_meV": null, "mean_spins_with_what_they_induce_μB": {"Mn": 3.0}, "chief_couplings": [{"pair": "Mn–Mn", "distance_Å": 3.32, "neighbours": 4, "spins": "half opposed", "J_meV": 7.3}, {"pair": "Mn–Mn", "distance_Å": 3.34, "neighbours": 2, "spins": "parallel", "J_meV": 8.4}, {"pair": "Mn–Mn", "distance_Å": 5.77, "neighbours": 4, "spins": "half opposed", "J_meV": 0.47}, {"pair": "Mn–Mn", "distance_Å": 6.64, "neighbours": 4, "spins": "opposed", "J_meV": -5.0}, {"pair": "Mn–Mn", "distance_Å": 6.68, "neighbours": 2, "spins": "parallel", "J_meV": -4.8}]}, "structure": {"cell": {"a": 5.735, "b": 3.338, "c": 8.382, "beta": 90.98}, "sites": [["Mn", "2a", 0, 0, 0], ["H", "4i", 0.0511, 0, 0.5281], ["S", "4i", 0.3306, 0, 0.8419]], "relaxed_in": "r²SCAN+rVV10", "starting_structure": "a calculated one from the Alexandria database"}, "ground_state": {"method": "r²SCAN+rVV10", "program": "dft", "energy_above_hull_meV_per_atom": 79, "magnetic_order": "antiferromagnetic"}, "notes_on_the_results": {"notes": ["They are fitted to E = −Σ J e·e over pairs of unit vectors, so a positive J favours parallel spins. There are 7 couplings, out to 8.4 Å, which take in those of longer bonds. Of the couplings, 2 are too small to tell from none, and taken as none. The fit misses the energies by 0.39 meV per spin, where those energies span 37 meV per spin. So large a misfit could hide weak couplings that matter, so the results are rough.", "All of one atom's couplings add up to: Mn +27.1 meV. In such a sum each counts as positive where it favours this order. In the model, parallel spins lie 4.4 meV per spin above this order, with the structure held.", "Cooled in UppASD, the model ends in a spiral or canted state, 3.1 meV per spin below this order. That gain is 18.6% of the cooled state's energy. In that state the Mn–Mn pairs at 3.32 Å that are opposed in this order have a mean cosine of +0.38, and the Mn–Mn pairs at 3.32 Å that are parallel in this order have a mean cosine of +0.38.", "In a classical Monte Carlo (UppASD) the cooled state orders at 32 K, against 128 K in mean field. Since that state isn't the collinear order that was calculated, neither of its temperatures is given as a value. In one direction its order has next to no stiffness, since its layers or chains are hardly coupled or since couplings cancel, and a lone layer or chain of such spins never quite orders. So the Monte Carlo's figure is only an estimate: the temperature at which the order spreads across the finite sample that was simulated, or across one of its layers. Whether and where the real crystal orders would depend on its anisotropy and on quantum fluctuations, which are left out.", "The remaining notes are on the crystal's structure and ground state.", "In its magnetic order, a distortion shifts atoms by up to 0.03 Å, which is averaged out in the structure that is given."]}, "run_times": {"this_property": ["r²SCAN+rVV10 single point, 20 runs (spin-polarised): from 4 s (10 atoms, 120 k-points) to 17 s (20 atoms, 60 k-points) on 16 vCPUs, summing to 2.9 min.", "UppASD, classical Heisenberg Monte Carlo temperature scan with the model's ground state (4 spins and 32 couplings per cell, supercells of some thousands of spins): 2.4 min on 16 vCPUs (AMD EPYC).", "Together these used 84 vCPU-minutes."]}}